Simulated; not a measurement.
{"formula": "Rb2HoBiS4", "space_group": "P2/m", "property": "band gap", "method": {"name": "HSE06, without phonons or spin–orbit coupling", "program": "our DFT code", "known_error": "In our tests on 56 compounds of Tl, Pb or Bi, HSE06 without spin–orbit coupling missed the measured gap by 0.5 eV on average, and was usually too wide."}, "notes": ["Spin–orbit coupling, which is left out, may narrow this gap.", "In our tests on 266 insulators with bismuth, it took 0.45 eV off the gap in the median, and up to 1.7.", "Real 4f levels can lie within the gap, and absorb light below it.", "The gap with spin–orbit coupling isn't calculated, since our PAW files with 4f electrons in the core are only scalar-relativistic.", "Coordinates of k are in the reciprocal axes of the conventional cell.", "The remaining notes are on the crystal's structure and ground state.", "Ho is calculated as trivalent, with its 4f electrons held in the core, so their moment and levels are left out. Its PAW file is pslibrary's, regenerated with an added f projector that was set by agreement with VASP."], "structure": {"cell": {"a": 7.101, "b": 4.068, "c": 7.954, "beta": 107}, "sites": [["Rb", "1a", 0, 0, 0], ["Rb", "1e", 0.5, 0.5, 0], ["Ho", "1f", 0, 0.5, 0.5], ["Bi", "1g", 0.5, 0, 0.5], ["S", "2m", 0.2234, 0, 0.6947], ["S", "2n", 0.2577, 0.5, 0.3005]], "relaxed_in": "r²SCAN+rVV10", "starting_structure": "a calculated one from the Alexandria database"}, "values": {"band_gap_eV": 2.75, "gap_type": "indirect", "valence_top_at": "zone-boundary point k = (0, 0.5, 0.5)", "conduction_bottom_at": "zone-boundary point k = (0, 0, 0.5)", "least_direct_gap_eV": 2.98, "least_direct_gap_at": "zone-boundary point k = (0.5, 0, 0)", "band_gap_with_spin_orbit_eV": null}, "ground_state": {"method": "r²SCAN+rVV10", "program": "our DFT code", "energy_above_hull_meV_per_atom": 0, "band_gap_eV": 2.4, "magnetic_order_without_4f_moments": "none"}, "run_times": {"this_property": ["Our DFT code, HSE06 single point with band energies (8 atoms, 50 k-points, bands at 7 k-points): 1.7 min on 16 vCPUs (Intel Xeon)."]}}